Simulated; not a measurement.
{"material": "amorphous B₂O₃ on GaN", "family": "amorphous insulators on GaN and silicon carbide", "design": {"channel": "GaN", "host": "B", "guest": null, "share": 0.2, "nitrogen": 0}, "what": "one cell of amorphous B₂O₃", "formula": "B52O78", "method": "Quenched from the melt with the learned potential PET-MAD, which also gave the vibrations, and relaxed with its cell in r²SCAN (our DFT code). The gap with vibrations is from one snapshot, so its difference from the gap at rest is noisy. A gap is at Γ. It passes over one filled level for every 20 anions, and up to as many empty ones that are spread over fewer than ten atoms. The optical permittivity is from r²SCAN in VASP.", "check_against_measurements": {"summary": "Barriers for holes were compared with 18 photoemission values from three groups, mostly of simple oxides on GaN. A change of insulator within one group's values was 0.63 eV off, against 1.03 eV for predicting no change, but among the metal oxides alone it was hardly better than predicting no change. Barriers for electrons failed the same check (1.6 eV off, no better than no change), and oxynitrides, the interface's own dipole and the other properties are unchecked.", "properties": {"barrier for holes": {"bar": "missed, with an error in a change of 0.63 eV, where 0.5 was allowed and predicting no change gives 1.03", "least_change_taken_as_resolved": "0.65 eV"}}, "failed": {"barrier for electrons": "an error in a change of 1.63 eV, against a bar of 0.50 and 1.60 for predicting no change"}}, "known_limit": "Against 12 measured cases on GaN and SiC, ten of this method's conduction edges were within about 0.8 eV, as often high as low. MgO's was about 3 eV too low, and that of an oxide of Al and Ti 1.5 eV too high. So a change in the barrier for electrons between insulators was no better than predicting none.", "caveats": ["By our own rule, a cell is partly crystallised if its cations' strongest Bragg peak is over half a perfect crystal's. Glassy ones have 0.15 to 0.4 of it, and some lie between.", "The hybrid's gaps of these glasses can miss those of real films by about 2 eV either way. Silica's is 9.9 eV against a measured 8.9 (Afanas'ev and Stesmans, 2000), and MgO's barriers on GaN are 2.3 eV for holes and 0.1 for electrons, against a measured 1.2 and 2.8 (Supardan and colleagues, 2019)."], "quench_ps": 14.1, "partly_crystallised": false, "density_g_cm3": 1.49, "optical_permittivity_zz": 1.912, "gap_ev": {"r2scan": 6.724, "hse06": 7.723, "dielectric_dependent_pbe0": 11.186, "dielectric_dependent_pbe0_with_vibrations": 10.412}, "cations": {"B": {"anions_around": 3.0, "median_bond_angstrom": 1.366}}, "largest_force_left_ev_angstrom": 0.056, "structure_from_learned_potential": {"lattice_angstrom": [[12.383, 0.0, 0.0], [0.0, 12.383, 0.0], [0.0, 0.0, 12.383]], "sites_fractional": [["O", 0.2548, 0.4787, 0.9405], ["O", 0.3734, 0.7657, 0.2909], ["O", 0.7843, 0.5193, 0.9156], ["O", 0.7485, 0.7752, 0.7036], ["B", 0.2658, 0.6339, 0.7343], ["O", 0.992, 0.1448, 0.9357], ["O", 0.0637, 0.9726, 0.9832], ["O", 0.187, 0.8392, 0.9275], ["O", 0.6335, 0.0076, 0.4625], ["B", 0.7159, 0.9346, 0.4537], ["B", 0.856, 0.7536, 0.1723], ["B", 0.7084, 0.4699, 0.3056], ["B", 0.9201, 0.7488, 0.9757], ["B", 0.0835, 0.4966, 0.5132], ["B", 0.0395, 0.2956, 0.534], ["B", 0.6306, 0.4885, 0.1354], ["O", 0.5403, 0.475, 0.0752], ["O", 0.1518, 0.118, 0.8358], ["B", 0.892, 0.2951, 0.6726], ["B", 0.8436, 0.6192, 0.3347], ["O", 0.6436, 0.9326, 0.6972], ["O", 0.8413, 0.7016, 0.9147], ["O", 0.3342, 0.3562, 0.6206], ["O", 0.7567, 0.2033, 0.1466], ["B", 0.7253, 0.2601, 0.5758], ["B", 0.3017, 0.3467, 0.5162], ["O", 0.3249, 0.9936, 0.0816], ["O", 0.483, 0.1752, 0.9269], ["O", 0.4857, 0.9456, 0.1752], ["O", 0.7652, 0.9057, 0.3606], ["O", 0.6229, 0.2184, 0.5767], ["B", 0.3275, 0.0933, 0.1297], ["O", 0.0086, 0.5652, 0.5561], ["O", 0.1968, 0.2351, 0.2972], ["B", 0.1536, 0.8725, 0.313], ["B", 0.0836, 0.8701, 0.9483], ["O", 0.7661, 0.3012, 0.4826], ["B", 0.5592, 0.0564, 0.3971], ["O", 0.3744, 0.4399, 0.1722], ["O", 0.0494, 0.9053, 0.2804], ["B", 0.3021, 0.7656, 0.3737], ["B", 0.5407, 0.1277, 0.8461], ["O", 0.2372, 0.1567, 0.1283], ["O", 0.3448, 0.998, 0.5513], ["O", 0.2377, 0.009, 0.7144], ["O", 0.9628, 0.2517, 0.5985], ["B", 0.2172, 0.7349, 0.9066], ["O", 0.1915, 0.6586, 0.9817], ["B", 0.2975, 0.3012, 0.7096], ["O", 0.2114, 0.9683, 0.2911], ["O", 0.0696, 0.2399, 0.4424], ["O", 0.2828, 0.6596, 0.6283], ["B", 0.7758, 0.0304, 0.942], ["O", 0.25, 0.5265, 0.7532], ["B", 0.8155, 0.6091, 0.8602], ["O", 0.5833, 0.191, 0.764], ["O", 0.1914, 0.7812, 0.3545], ["B", 0.0738, 0.1851, 0.8726], ["O", 0.3744, 0.6286, 0.1551], ["O", 0.0989, 0.5106, 0.0476], ["B", 0.4493, 0.4146, 0.0949], ["B", 0.8121, 0.6881, 0.6778], ["O", 0.0806, 0.0995, 0.224], ["O", 0.4645, 0.0899, 0.4408], ["O", 0.9229, 0.648, 0.4052], ["O", 0.8108, 0.8527, 0.1834], ["O", 0.8327, 0.6687, 0.2381], ["B", 0.696, 0.1893, 0.0563], ["B", 0.2519, 0.4998, 0.3945], ["O", 0.008, 0.4659, 0.8854], ["O", 0.4329, 0.3235, 0.0344], ["B", 0.3474, 0.5382, 0.2131], ["B", 0.9305, 0.6307, 0.5141], ["O", 0.265, 0.1968, 0.6974], ["O", 0.818, 0.6051, 0.7499], ["O", 0.0016, 0.7996, 0.9225], ["B", 0.5616, 0.1742, 0.6571], ["B", 0.1735, 0.2426, 0.4046], ["O", 0.7116, 0.1127, 0.978], ["B", 0.4922, 0.0482, 0.2159], ["B", 0.2688, 0.4535, 0.8342], ["B", 0.3726, 0.7343, 0.1844], ["O", 0.9214, 0.7369, 0.0851], ["O", 0.4716, 0.1142, 0.6336], ["O", 0.5542, 0.0184, 0.8429], ["O", 0.0864, 0.3937, 0.5558], ["B", 0.8088, 0.49, 0.0193], ["O", 0.3734, 0.8094, 0.1036], ["O", 0.7857, 0.2663, 0.6675], ["O", 0.2842, 0.5508, 0.3025], ["B", 0.1714, 0.1672, 0.2157], ["B", 0.5105, 0.2539, 0.9993], ["O", 0.0728, 0.2916, 0.845], ["B", 0.7151, 0.8635, 0.6471], ["B", 0.755, 0.2822, 0.3745], ["O", 0.7323, 0.4762, 0.0953], ["O", 0.2542, 0.8478, 0.6242], ["O", 0.2971, 0.3502, 0.8084], ["B", 0.2813, 0.9546, 0.6301], ["O", 0.7484, 0.88, 0.5439], ["B", 0.3946, 0.9162, 0.1183], ["O", 0.6115, 0.2594, 0.0449], ["O", 0.7805, 0.5315, 0.3617], ["O", 0.6261, 0.5119, 0.2439], ["O", 0.2679, 0.7126, 0.8114], ["O", 0.8744, 0.0035, 0.9824], ["O", 0.8602, 0.6838, 0.5795], ["O", 0.7973, 0.0335, 0.2166], ["O", 0.574, 0.0687, 0.2879], ["B", 0.1844, 0.5494, 0.9874], ["B", 0.2906, 0.7562, 0.5761], ["B", 0.7902, 0.9317, 0.2567], ["O", 0.913, 0.4714, 0.0529], ["B", 0.6455, 0.9724, 0.7995], ["O", 0.7845, 0.1829, 0.3358], ["O", 0.319, 0.4311, 0.4469], ["O", 0.2555, 0.2541, 0.4776], ["O", 0.7404, 0.9693, 0.8567], ["O", 0.7152, 0.3599, 0.3088], ["O", 0.3373, 0.7534, 0.4757], ["O", 0.4182, 0.125, 0.1869], ["O", 0.1517, 0.5288, 0.4333], ["B", 0.9772, 0.039, 0.9675], ["B", 0.1064, 0.0006, 0.2588], ["O", 0.9208, 0.3637, 0.7527], ["B", 0.2201, 0.1116, 0.7501], ["B", 0.4278, 0.0692, 0.5434], ["B", 0.9995, 0.3723, 0.8278], ["B", 0.0068, 0.4808, 0.9963], ["B", 0.7783, 0.1397, 0.2339]]}, "structure_after_r2scan": {"lattice_angstrom": [[13.364, -0.178, 0.23], [-0.178, 12.4, -0.433], [0.23, -0.433, 12.196]], "sites_fractional": [["O", 0.1689, 0.4753, 0.9706], ["O", 0.3503, 0.7404, 0.3212], ["O", 0.797, 0.5912, 0.8744], ["O", 0.8143, 0.8059, 0.6928], ["B", 0.2075, 0.6139, 0.7642], ["O", 0.0033, 0.1476, 0.8789], ["O", 0.0714, 0.0021, 0.9677], ["O", 0.1526, 0.8378, 0.9592], ["O", 0.6623, 0.9574, 0.4618], ["B", 0.7641, 0.9464, 0.4515], ["B", 0.8258, 0.7733, 0.1813], ["B", 0.7298, 0.4793, 0.2683], ["B", 0.9248, 0.7644, 0.0086], ["B", 0.0709, 0.5067, 0.4843], ["B", 0.9887, 0.3232, 0.499], ["B", 0.6431, 0.4945, 0.0895], ["O", 0.5445, 0.4803, 0.1189], ["O", 0.1388, 0.103, 0.7551], ["B", 0.845, 0.2905, 0.6302], ["B", 0.847, 0.6323, 0.3219], ["O", 0.7025, 0.9478, 0.6958], ["O", 0.9291, 0.725, 0.9001], ["O", 0.3184, 0.3704, 0.6645], ["O", 0.7786, 0.2375, 0.1437], ["B", 0.6766, 0.25, 0.5569], ["B", 0.2815, 0.3689, 0.5621], ["O", 0.332, 0.9911, 0.1422], ["O", 0.5267, 0.1637, 0.9404], ["O", 0.4791, 0.9036, 0.1898], ["O", 0.8188, 0.9642, 0.3594], ["O", 0.5963, 0.1796, 0.5618], ["B", 0.3739, 0.0887, 0.1809], ["O", 0.0508, 0.6134, 0.5065], ["O", 0.2176, 0.2632, 0.3441], ["B", 0.1687, 0.8828, 0.3389], ["B", 0.0693, 0.895, 0.9899], ["O", 0.6812, 0.3209, 0.4759], ["B", 0.5886, 0.9849, 0.3963], ["O", 0.3809, 0.428, 0.1731], ["O", 0.0962, 0.917, 0.2695], ["B", 0.2761, 0.7456, 0.4], ["B", 0.571, 0.1125, 0.8498], ["O", 0.3179, 0.1769, 0.207], ["O", 0.3725, 0.9155, 0.5545], ["O", 0.2814, 0.0085, 0.6995], ["O", 0.9029, 0.2738, 0.5369], ["B", 0.1626, 0.7289, 0.9397], ["O", 0.1189, 0.6592, 0.0106], ["B", 0.2832, 0.3045, 0.7445], ["O", 0.2247, 0.9795, 0.358], ["O", 0.0568, 0.2627, 0.4375], ["O", 0.2298, 0.6325, 0.6572], ["B", 0.8118, 0.0641, 0.9429], ["O", 0.181, 0.5089, 0.7811], ["B", 0.8723, 0.6548, 0.8358], ["O", 0.5761, 0.163, 0.7534], ["O", 0.184, 0.7867, 0.3768], ["B", 0.064, 0.1691, 0.7901], ["O", 0.3515, 0.6141, 0.1657], ["O", 0.9988, 0.5208, 0.0148], ["B", 0.4665, 0.4083, 0.1109], ["B", 0.8729, 0.7215, 0.6532], ["O", 0.1507, 0.1084, 0.243], ["O", 0.4924, 0.9881, 0.4371], ["O", 0.9396, 0.6407, 0.367], ["O", 0.8009, 0.8792, 0.1795], ["O", 0.8101, 0.7165, 0.2718], ["B", 0.7254, 0.2211, 0.0507], ["B", 0.2582, 0.4797, 0.4123], ["O", 0.9914, 0.3876, 0.8698], ["O", 0.4679, 0.314, 0.0457], ["B", 0.344, 0.521, 0.2213], ["B", 0.9631, 0.6543, 0.4747], ["O", 0.2965, 0.196, 0.728], ["O", 0.8954, 0.6475, 0.7245], ["O", 0.9861, 0.8494, 0.038], ["B", 0.5568, 0.126, 0.6484], ["B", 0.1582, 0.2769, 0.4381], ["O", 0.7488, 0.1486, 0.9654], ["B", 0.5197, 0.0018, 0.2254], ["B", 0.1974, 0.4441, 0.8651], ["B", 0.3459, 0.7175, 0.2097], ["O", 0.8608, 0.7214, 0.0847], ["O", 0.4908, 0.0409, 0.6314], ["O", 0.6105, 0.0129, 0.8557], ["O", 0.9988, 0.4331, 0.5171], ["B", 0.7723, 0.5145, 0.9457], ["O", 0.3359, 0.7992, 0.1411], ["O", 0.7481, 0.2532, 0.6338], ["O", 0.2928, 0.523, 0.3194], ["B", 0.2282, 0.1836, 0.2633], ["B", 0.5464, 0.2527, 0.0081], ["O", 0.0381, 0.2547, 0.7331], ["B", 0.7769, 0.8894, 0.6412], ["B", 0.7098, 0.3065, 0.3685], ["O", 0.6748, 0.5061, 0.9833], ["O", 0.2463, 0.8239, 0.654], ["O", 0.2411, 0.3463, 0.8421], ["B", 0.2996, 0.9173, 0.6366], ["O", 0.8122, 0.9137, 0.5397], ["B", 0.3819, 0.8979, 0.1558], ["O", 0.6402, 0.2797, 0.0461], ["O", 0.7947, 0.5375, 0.3356], ["O", 0.7112, 0.5165, 0.1695], ["O", 0.2136, 0.6951, 0.845], ["O", 0.8994, 0.0505, 0.9931], ["O", 0.9, 0.7118, 0.5448], ["O", 0.7987, 0.0654, 0.2026], ["O", 0.6038, 0.0038, 0.2876], ["B", 0.0976, 0.5508, 0.9976], ["B", 0.254, 0.7226, 0.6032], ["B", 0.8034, 0.9695, 0.25], ["O", 0.8415, 0.4415, 0.9711], ["B", 0.6989, 0.9824, 0.8041], ["O", 0.7538, 0.2101, 0.3335], ["O", 0.3176, 0.4401, 0.4879], ["O", 0.204, 0.2971, 0.5366], ["O", 0.7866, 0.9896, 0.8596], ["O", 0.6909, 0.3834, 0.2984], ["O", 0.2881, 0.703, 0.4971], ["O", 0.4744, 0.0956, 0.2047], ["O", 0.1558, 0.4735, 0.4302], ["B", 0.9929, 0.0644, 0.9478], ["B", 0.1542, 0.012, 0.2838], ["O", 0.8805, 0.3388, 0.7264], ["B", 0.2383, 0.104, 0.7279], ["B", 0.4536, 0.9836, 0.542], ["B", 0.9678, 0.3267, 0.7764], ["B", 0.9429, 0.4486, 0.9515], ["B", 0.7781, 0.1707, 0.2285]]}, "run_times": ["r²SCAN and HSE06 on the channel's crystal in our DFT code (4 atoms): 11 s on 16 vCPUs (Intel Xeon).", "melt, quench and vibrations of the glass with PET-MAD, 6 runs (130 atoms): 1,594 to 1,760 s each on 4 vCPUs (Intel Xeon).", "r²SCAN relaxation of the glass in our DFT code, 6 runs (130 atoms): 505 to 1,236 s each on 16 vCPUs (AMD EPYC, Intel Xeon).", "levels of the glass in our DFT code, once with HSE06 and twice with dielectric-dependent PBE0, 6 runs (130 atoms): 222 to 370 s each on 16 vCPUs (AMD EPYC, Intel Xeon).", "melt and quench of the insulator on the channel with PET-MAD, 10 runs (317 atoms): 855 to 2,147 s each on 16 vCPUs (AMD EPYC, Intel Xeon).", "r²SCAN relaxation of the stack in our DFT code, 10 runs (407 atoms): 371 to 999 s each on 16 vCPUs (AMD EPYC, Intel Xeon)."]}